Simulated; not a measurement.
{"formula": "ZnFe2V3O11", "space_group": "P-1", "property": "magnetic ground state among collinear orders", "method": {"name": "r²SCAN+U (U = 2.5 eV on Fe and 1 eV on V)", "program": "dft", "known_error": "On oxides and halides with a U in our tests, it told rightly whether a magnet has a net moment or is an antiferromagnet in 158 of 184, missed measured ordered moments by 0.3 μB on average, and gave an order to 10 of 11 that really have none. Its competing phases and elements may have used any of our builds. Put on one zero, their energies agreed within 0.13 meV per atom in nine of ten, but about one magnetic run in fifty ended in another state."}, "notes": ["The moments are spins alone, and a site's is that within a sphere whose radius is about 0.4 of its atom's shortest bond.", "A label such as Fe1 counts that element's sites, in the structure's order.", "In our tests on oxides, the gap in r²SCAN with a U missed measured ones by 0.5 eV on average, and was about as often too wide as too narrow."], "caution": "Some of these results are doubtful; see the notes after them.", "values": {"magnetic_order": "antiferromagnetic", "kind_of_order_is_decided_in_this_method": true, "net_moment_μB_per_formula_unit": 0.0, "site_moments_μB": {"Fe1": [3.44, -3.44], "Fe2": [3.86, -3.86], "O1": [0.1, -0.1], "O5": [0.09, -0.09], "O8": [0.05, -0.05], "O9": [0.11, -0.11], "O10": [0.08, -0.08]}, "list_of_orders": [{"order": "the ground state's order (spins opposed in none of the Fe1–Fe2 pairs at 3.17 Å, all of the Fe2–Fe2 pairs at 4.53 Å, all at 4.70 Å and all of the Fe1–Fe1 pairs at 5.75 Å)", "energy_meV_per_magnetic_atom": -5.5}, {"order": "spins opposed in none of the Fe1–Fe2 pairs at 3.17 Å, all of the Fe2–Fe2 pairs at 4.53 Å, all at 4.70 Å and none of the Fe1–Fe1 pairs at 5.75 Å", "energy_meV_per_magnetic_atom": -5.5}, {"order": "spins opposed in none of the Fe1–Fe2 pairs at 3.17 Å, all of the Fe2–Fe2 pairs at 4.53 Å, none at 4.70 Å and all of the Fe1–Fe1 pairs at 5.75 Å", "energy_meV_per_magnetic_atom": -5.4}, {"order": "spins opposed in all of the Fe1–Fe2 pairs at 3.17 Å, all of the Fe2–Fe2 pairs at 4.53 Å, all at 4.70 Å and none of the Fe1–Fe1 pairs at 5.75 Å", "energy_meV_per_magnetic_atom": -2.4}, {"order": "parallel spins", "energy_meV_per_magnetic_atom": 0}]}, "structure": {"cell": {"a": 6.421, "b": 6.813, "c": 10.145, "alpha": 96.71, "beta": 103.4, "gamma": 101.2}, "sites": [["Zn", "2i", 0.198, 0.1742, 0.0104], ["Fe", "2i", 0.2608, 0.5086, 0.2735], ["Fe", "2i", 0.3249, 0.1212, 0.661], ["V", "2i", 0.1745, 0.9931, 0.3009], ["V", "2i", 0.1902, 0.5741, 0.6254], ["V", "2i", 0.2409, 0.6748, 0.9684], ["O", "2i", 0.1079, 0.1206, 0.7647], ["O", "2i", 0.1106, 0.5686, 0.7952], ["O", "2i", 0.1235, 0.8668, 0.0219], ["O", "2i", 0.1263, 0.5151, 0.4351], ["O", "2i", 0.2066, 0.0783, 0.4687], ["O", "2i", 0.2268, 0.4863, 0.0671], ["O", "2i", 0.2384, 0.1992, 0.2305], ["O", "2i", 0.3049, 0.8192, 0.652], ["O", "2i", 0.3571, 0.8306, 0.2925], ["O", "2i", 0.3838, 0.4302, 0.664], ["O", "2i", 0.4989, 0.2167, 0.0111]], "relaxed_in": "r²SCAN+U (U = 2.5 eV on Fe and 1 eV on V)", "starting_structure": "a calculated one from the Materials Project"}, "ground_state": {"method": "r²SCAN+U", "program": "dft", "energy_above_hull_meV_per_atom": 18}, "notes_on_the_results": {"notes": ["By their coarse meshes of k-points, the list's energies can be several meV off.", "Spins are parallel out to 3.17 Å, and opposed in all of the Fe2–Fe2 pairs at 4.53 Å and in all at 4.70 Å. The spins form alternating (1 −1 0) layers, 2.3 to 2.8 Å apart.", "This is the lowest state found from 35 collinear starts. The list's distances and energies, per Fe, are from rougher runs with fewer k-points, on the structure relaxed from parallel spins. With the full k-points, and relaxed only where that promised a gain, this state lies 5.5 meV per Fe below parallel spins. Relaxing this order promised next to no gain, so its structure is the one to which the parallel start relaxed. The list leaves out further states, from −5.3 up.", "The electrons with a U may settle in several states, and this is the lowest that a search found in this cell."]}}